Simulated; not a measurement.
{"formula": "Pd14CuAl", "space_group": "Amm2", "property": "magnetic ground state among collinear orders", "method": {"name": "r²SCAN", "program": "dft", "known_error": "On metals with no moment on V to Ni or in an f shell in our tests, it told rightly whether a magnet has a net moment or is an antiferromagnet in 4 of 7, gave moments to 7 of 18 that have no magnetic order, and made weak magnets' moments several times too large. Its competing phases and elements may have used any of our builds. Put on one zero, their energies agreed within 0.13 meV per atom in nine of ten, but about one magnetic run in fifty ended in another state."}, "notes": ["The moments are spins alone, and a site's is that within a sphere whose radius is about 0.4 of its atom's shortest bond.", "A label such as Pd1 counts that element's sites, in the structure's order."], "caution": "Some of these results are doubtful; see the notes after them.", "values": {"magnetic_order": "ferromagnetic", "kind_of_order_is_decided_in_this_method": false, "net_moment_μB_per_formula_unit": 3.26, "magnetisation_T": 0.16, "site_moments_μB": {"Pd1": 0.34, "Pd2": 0.29, "Pd3": 0.27, "Pd4": 0.24, "Pd5": 0.36, "Pd6": 0.17, "Pd7": 0.19}, "spin_polarisation_at_fermi_level_percent": -56, "list_of_orders": [{"order": "parallel spins", "energy_meV_per_magnetic_atom": 0}, {"order": "spins opposed in all of the Pd4–Pd4 pairs at 4.45 Å (0.2 μB on only 4/7 of the Pd)", "energy_meV_per_magnetic_atom": 2.5}, {"order": "no moments", "energy_meV_per_magnetic_atom": 4.7}]}, "structure": {"cell": {"a": 8.966, "b": 5.539, "c": 9.45}, "sites": [["Pd", "2a", 0, 0, 0.0003], ["Pd", "2a", 0, 0, 0.5], ["Pd", "4c", 0.2509, 0, 0.1711], ["Pd", "4c", 0.252, 0, 0.6706], ["Pd", "4d", 0, 0.2501, 0.2518], ["Pd", "4e", 0.5, 0.249, 0.0978], ["Pd", "8f", 0.2626, 0.2486, 0.9179], ["Cu", "2b", 0.5, 0, 0.342], ["Al", "2b", 0.5, 0, 0.842]], "relaxed_in": "r²SCAN", "starting_structure": "a calculated one from the Alexandria database"}, "ground_state": {"method": "r²SCAN", "program": "dft", "energy_above_hull_meV_per_atom": 32}, "notes_on_the_results": {"notes": ["By their coarse meshes of k-points, the list's energies can be several meV off.", "The polarisation is averaged over about 0.1 eV, and is negative since it favours the minority spin.", "The magnetic order is undecided, since the lowest states are too close to rank with confidence. One of them has opposed spins and no net moment, and the values are for another. DFT often gives a metal weak moments that the real one lacks, so this one's may not be real.", "This is the lowest state found from 62 collinear starts. The list's distances and energies, per magnetic atom, are from rougher runs with fewer k-points, on the structure relaxed from parallel spins. With the full k-points, and relaxed only where that promised a gain, the best other state lies 2.8 meV per magnetic atom higher. The atoms that count as magnetic here are 6/7 of the Pd."]}}